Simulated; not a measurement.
{"formula": "Sc2FeNiC", "space_group": "P4/mmm", "property": "plasma frequency and Fermi velocity", "method": {"name": "r²SCAN", "program": "The DFT code and BoltzTraP2 26.3.1", "known_error": "In our tests on 28 metals, its plasma frequencies missed the measured ones by 13% in the median and were mostly too high, most of all in the magnets Fe and FeSn, at 1.7 and 2.6 times the measured."}, "notes": ["BoltzTraP2 interpolated the bands from 147 irreducible k-points. The sums over the Fermi surface are at 300 K, without spin–orbit coupling. The plasma frequency is Drude's, unscreened. All electrons are taken to have one mean free path λ, which isn't calculated. Correlations that make electrons heavier are left out.", "These are the figures of the magnetic order that is given, and can change much with that order.", "The remaining notes are on the crystal's structure and ground state.", "r²SCAN puts the magnetic metals Cr, Fe and Co too low in energy beside many of their compounds, so one that has been made can seem unstable, most of all where that element is among its competing phases.", "r²SCAN can give a metal moments that are too large, or that the real one lacks, and can choose the wrong order."], "structure": {"cell": {"a": 4.511, "c": 3.604}, "sites": [["Sc", "2e", 0, 0.5, 0.5], ["Fe", "1a", 0, 0, 0], ["Ni", "1c", 0.5, 0.5, 0], ["C", "1b", 0, 0, 0.5]], "relaxed_in": "r²SCAN", "starting_structure": "a calculated one from the Alexandria database"}, "values": {"plasma_frequency_eV": 3.37, "rms_fermi_velocity_1e5_m_per_s": 3.1, "resistivity_times_mean_free_path_1e-16_ohm_m2": 14.5, "lowest_plasma_frequency_eV": 2.63, "highest_plasma_frequency_eV": 4.49, "resistivity_times_mean_free_path_along_best_axis_1e-16_ohm_m2": 8.82, "resistivity_times_mean_free_path_along_worst_axis_1e-16_ohm_m2": 21.3}, "ground_state": {"method": "r²SCAN", "program": "dft", "energy_above_hull_meV_per_atom": 153, "magnetic_order": "antiferromagnetic"}, "notes_on_the_results": {"notes": ["The plasma frequency is 2.63 eV in the ab plane and 4.49 along c, with a root mean square of 3.37. On their own k-mesh, these sums have 0.66 states per eV and atom at the Fermi level.", "The resistivity times λ is 21.3 × 10⁻¹⁶ Ω m² in the ab plane and 8.82 along c, with a harmonic mean of 14.5."]}, "run_times": {"this_property": ["r²SCAN single point with band energies, 3 runs (10 atoms, 640 k-points, spin-polarised): from 16 s (bands at 63 k-points) to 25 s (bands at 320 k-points) on 16 vCPUs, summing to 65 s.", "BoltzTraP2, band interpolation and Boltzmann transport, 2 runs (10 atoms, 14 bands): 6 s (63 irreducible k-points) and 6 s (147 irreducible k-points) on 4 vCPUs (AMD EPYC).", "Together these used 18 vCPU-minutes."]}}